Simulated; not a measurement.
{"formula": "CeOs4P12", "space_group": "Im-3", "property": "relaxed structure and ground state", "method": {"name": "RPBE", "program": "dft", "in_general": "The crystal is relaxed with density functional theory in a plane-wave PAW code, using RPBE, a GGA functional, with spin. DFT starts from a learned potential's guess (PET-MAD or PET-OMat) where that lies near the starting structure, and from the starting structure too where the guess goes far. A few collinear magnetic orders are tried wherever a moment survives, and the relaxation keeps the starting symmetry unless such an order lowers it. All this is at 0 K, for perfectly ordered crystals, without zero-point energy, spin–orbit coupling, a Hubbard U or long-range dispersion forces."}, "notes": ["Ce's 4f electrons are in the valence. Functionals often place such levels poorly, and we haven't tested RPBE on them."], "structure": {"cell": {"a": 8.155}, "sites": [["Ce", "2a", 0, 0, 0], ["Os", "8c", 0.25, 0.25, 0.25], ["P", "24g", 0, 0.1433, 0.3549]], "relaxed_in": "RPBE", "starting_structure": "a calculated one from the Materials Project", "before_relaxation": {"space_group": "Im-3", "cell": {"a": 8.084}, "sites": [["Ce", "2a", 0, 0, 0], ["Os", "8c", 0.25, 0.25, 0.25], ["P", "24g", 0, 0.143, 0.3555]]}}, "values": {"volume_Å3_per_atom": 15.95, "density_g_per_cm3": 7.79, "formation_energy_eV_per_atom": -0.592, "band_gap_eV": 0.21, "least_direct_gap_eV": 0.21, "magnetic_order": "none"}, "notes_on_the_results": {"notes": ["Relaxed CeOs₄P₁₂: space group Im-3, 17 atoms in the primitive cell, 15.95 Å³ per atom, 7.79 g/cm³", "Neighbours: Ce has 12 P at 3.12 Å and 8 Os at 3.53 Å. Os has 6 P at 2.38 Å and 2 Ce at 3.53 Å [OsP₆ octahedron, angles 83 to 97°]. P has 2 P at 2.34 and 2.37 Å, 2 Os at 2.38 Å and 1 Ce at 3.12 Å.", "Formation energy: −0.592 eV per atom, from fcc Ce (space group Fm-3m), hcp Os (space group P6_3/mmc) and black P (space group Cmce; measured enthalpies usually start from red P or else from white P, which lies higher).", "Magnetism: no moments. No lower state came from starting with parallel or opposed spins.", "Band gap (RPBE): 0.21 eV, direct, at Γ."]}, "run_times": {"this_calculation": ["RPBE single point, 7 runs: from 2 s (17 atoms, 54 k-points, light settings) to 39 s (17 atoms, 4×4×4 k-mesh, spin-polarised, light settings) on 4 vCPUs (AMD EPYC), summing to 91 s.", "RPBE single point (34 atoms, 32 k-points, spin-polarised, light settings): 12 s on 16 vCPUs (AMD EPYC).", "RPBE relaxation (17 atoms, 5×5×5 k-mesh, 6 steps): 24 s on 4 vCPUs (AMD EPYC).", "RPBE single point with band energies, 2 runs (17 atoms, 5×5×5 k-mesh): 4 s (bands at 2 k-points) and 9 s (bands at 35 k-points) on 4 vCPUs (AMD EPYC).", "Together these used 12 vCPU-minutes."]}}